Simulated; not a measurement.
{"formula": "RbTl2CdF5", "space_group": "Immm", "property": "band gap", "method": {"name": "HSE06, without phonons or spin–orbit coupling, but for the values that name the coupling", "program": "dft"}, "notes": ["The change that spin–orbit coupling makes to the gap is from HSE06 made self-consistent with it.", "In our tests on five halides of Tl or Pb, HSE06's gap with the coupling was 0.4 to 1.0 eV narrower than the measured one.", "Coordinates of k are in the reciprocal axes of the conventional cell."], "structure": {"cell": {"a": 4.347, "b": 6.292, "c": 13.065}, "sites": [["Rb", "2a", 0, 0, 0], ["Tl", "4j", 0.5, 0, 0.2824], ["Cd", "2c", 0.5, 0.5, 0], ["F", "2d", 0.5, 0, 0.5], ["F", "8l", 0, 0.2476, 0.3775]], "relaxed_in": "r²SCAN", "starting_structure": "a calculated one from the Alexandria database"}, "values": {"band_gap_eV": 4.47, "gap_type": "direct", "valence_top_at": "zone-boundary point k = (0.5, 0.5, 0)", "conduction_bottom_at": "zone-boundary point k = (0.5, 0.5, 0)", "least_direct_gap_eV": 4.47, "band_gap_with_spin_orbit_eV": 4.33, "least_direct_gap_with_spin_orbit_eV": 4.33}, "ground_state": {"method": "r²SCAN", "program": "dft", "energy_above_hull_meV_per_atom": 49, "band_gap_eV": 3.68, "band_gap_with_spin_orbit_eV": 3.57, "magnetic_order": "none"}, "notes_on_the_results": {"notes": ["The conduction bands are as low at the zone-boundary point k = (0, 0, 1), to within 0.01 eV."], "on_the_method": {"known_error": "In our tests on ten ionic halides to which it gave 4 to 6 eV, HSE06 was 1.1 to 2.6 eV narrower than the measured band gap."}}, "run_times": {"this_property": ["HSE06 single point with band energies (9 atoms, 36 k-points, bands at 5 k-points): 6 s on 16 vCPUs (AMD EPYC).", "HSE06 single point (9 atoms, 32 k-points): 6 s on 16 vCPUs (Intel Xeon).", "HSE06+SOC single point (9 atoms, 32 k-points): 30 s on 16 vCPUs (Intel Xeon).", "Together these used 11 vCPU-minutes."]}}